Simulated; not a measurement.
{"formula": "Sr3WN4", "space_group": "Pmn2_1", "property": "point defect", "of": {"defect": "N on W's site"}, "method": {"name": "r²SCAN supercell at one k-point, searched from several starting structures in PBEsol, corrected for its size, and set against HSE06's band edges", "program": "VASP 6.6.1, with our DFT code for the band edges and the permittivity, our DFT code for the search for higher spins, and pydefect 0.10.1 for the correction"}, "notes": ["Charges from +3 to −1 were calculated, in a supercell of 64 atoms whose images lie 11.4 Å apart. There, at one mean-value k-point, away from Γ, VASP relaxed 22 defect structures with PBEsol, and then, with r²SCAN, the best at each charge that the defect held. A relaxation stops, often at its first step in the second functional, once it is predicted to gain under 4 meV more in the first or 8 meV in the second, and that gain is counted. One that runs out of steps may have up to 50 meV left. The size correction (after Kumagai and Oba) uses a static permittivity of 8.9 to 11.7 by axis.", "N₂ is taken as no richer than at 1000 K and 1 bar, and all else is at 0 K.", "The remaining notes are on the crystal's structure and ground state.", "The gap in r²SCAN is typically 20 to 30% too narrow, by our tests."], "caution": "Some of these results are doubtful; see the notes after them.", "structure": {"cell": {"a": 7.922, "b": 6.885, "c": 5.69}, "sites": [["Sr", "2a", 0, 0.1437, 0], ["Sr", "4b", 0.2433, 0.3255, 0.4989], ["W", "2a", 0, 0.821, 0.4662], ["N", "2a", 0, 0.0878, 0.5459], ["N", "2a", 0, 0.8161, 0.142], ["N", "4b", 0.2023, 0.692, 0.5525]], "relaxed_in": "r²SCAN", "starting_structure": "a calculated one from the Open Quantum Materials Database"}, "values": {"host_band_gap_eV": 3.13, "stable_charges": null, "transition_levels": [{"charges": "+3/+2", "above_valence_band_eV": null, "below_conduction_band_eV": null}, {"charges": "+2/+1", "above_valence_band_eV": null, "below_conduction_band_eV": null}, {"charges": "+1/-1", "above_valence_band_eV": null, "below_conduction_band_eV": null}], "formation_energy_with_fermi_level_at_valence_band_top_eV": {"+3": null, "+2": null, "+1": null, "-1": 7.55}, "formation_energy_with_fermi_level_in_mid_gap_eV": null, "growth_for_these_energies": {"favours_the_defect": "most", "chemical_potentials_from_elements_at_0_K_eV": {"N": -1.03, "W": -3.43}, "in_equilibrium_with": ["N₂ gas at 1000 K and 1 bar", "solid Sr₂N from the Materials Project"]}, "opposite_growth": {"chemical_potentials_from_elements_at_0_K_eV": {"N": -1.79, "W": -1.53}, "in_equilibrium_with": ["solid Sr₅W₂N₇ (structure by analogy)", "solid Sr₂N from the Materials Project"], "adds_to_formation_energy_eV": 2.66}, "unpaired_electrons": {"+3": null, "+2": null, "+1": null, "-1": 0}}, "ground_state": {"method": "r²SCAN", "program": "our DFT code", "energy_above_hull_meV_per_atom": 49, "magnetic_order": "none"}, "notes_on_the_results": {"notes": ["Aligned by the mean electrostatic potential, HSE06's valence-band top lies 0.49 eV below r²SCAN's, and its conduction-band bottom 0.16 eV above r²SCAN's, whose gap is 2.48 eV with the supercell's settings. These values leave out spin–orbit coupling, which hardly changes the ground state's gap. Unless it is said below, a deep level stays put while those edges move, so its depth changes by that edge's shift.", "The level (+1/−1) is where those two charges cross, but the charge 0 may be stable between them, since the search for a trapped electron found only one that has at most a quarter of its orbital on any one atom, and whose depth this method can't give. Such a carrier can still be a small polaron that one atom shares with its neighbours. By r²SCAN or r²SCAN+rVV10, with the self-interaction taken out, most that we examined had over two thirds of their orbital on seven atoms. The charge of −1 may not be stable at all, since the state at a charge of 0 may lie lower.", "At a charge of −1, it has 3 N at 1.35 to 1.37 Å, where W had 4 N at 1.85 to 1.90 Å (of which 1 N is now 3.74 Å away), and lies 0.7 Å off the site, and one N atom has moved 1.2 Å away from the defect's site. At a charge of +1, it has 3 N at 1.31 to 1.81 Å, where W had 4 N at 1.85 to 1.90 Å (of which 1 N is now 2.67 Å away), and lies 0.6 Å off the site, and one N atom has moved 2.3 Å off its site, and two N have formed a bond of 1.32 Å. At a charge of +2, with one unpaired electron and 77% of the atoms' spin on two N, it has 3 N at 1.27 to 1.99 Å, where W had 4 N at 1.85 to 1.90 Å (of which 1 N is now 2.75 Å away), and lies 0.6 Å off the site, and one N atom has moved 2.3 Å off its site, and two N have formed a bond of 1.25 Å. At a charge of +3, with two unpaired electrons and 85% of the atoms' spin on two N, it has 2 N at 1.18 Å, where W had 4 N at 1.85 to 1.90 Å (of which 2 N are now 2.71 to 3.22 Å away), and lies 1.3 Å off the site, and one N atom has moved 2.1 Å off its site, and two N have formed a bond of 1.27 Å.", "Where a closed shell's last filled and first empty orbitals lay close in energy and were at least partly localised, our DFT code relaxed it in r²SCAN both without spin and as a triplet. For the charge of +3, where they lay 0.63 eV apart, the triplet was then relaxed in VASP too, and there it lies 0.47 eV lower than the closed shell, and so takes its place. No state with opposed spins and no net moment was sought.", "The spin isn't settled, since with two unpaired electrons the charge of +1 lies only about 0.01 eV higher than with none.", "A state at a charge of 0 isn't counted, since a carrier might trap itself more deeply. At a charge of 0 the search for a trapped electron found one that is bound, but only 25% of it lies on its leading atom.", "A separate search, for the crystal's doping limits, found this defect lower, with a formation energy at the valence-band top of 13.36 eV at a charge of −3. So which charges are stable isn't settled, nor is any level or energy that this undercuts.", "The size correction reaches 1.6 eV, so the energy at a charge of +3 is less sure. Each charge's spin was chosen at a k-point that splits degenerate levels, and in PBEsol unless another came close there or a triplet was run as above, so a higher one may be the true one. This N has no valence electron left to give once the defect's charge is −1, so at +1 the further holes are on the host's atoms. Only the nearest neighbours are listed, so longer bonds may be left out. HSE06 often makes so wide a gap too narrow, by a few tenths of an eV or, in the widest, by over 2 eV, so levels may lie further from one edge or both than is given, and one just inside the true gap may be missed. The edges' error also passes into the formation energies of charged states, and of those with a shallow or localised carrier.", "With two or more holes, this defect may have a lower structure than the search found, since the atoms around it can then bond or move in more ways than were tried. So the values that this is likeliest to change aren't given, and the others are for the structures that were found.", "The remaining notes are on the crystal's structure and ground state.", "The crystal lies 49 meV per atom above another structure of this formula, one built by analogy with a form of Sr₃MoN₄, in space group C2/c."], "on_the_method": {"known_error": "This sort of defect wasn't checked systematically, but donors' levels deeper than 0.1 eV were 0.4 eV from measured ones on average, and anion vacancies' 0.6 eV; formation energies were 0.5 eV off for Schottky and Frenkel pairs, nearly all in halides, and a like calculation of neutral oxygen vacancies was 0.8 eV off."}}, "run_times": {"this_property": ["Our DFT code, r²SCAN single point (16 atoms, 36 k-points): 10 s on 4 vCPUs (AMD EPYC).", "Our DFT code, HSE06 single point with band energies (16 atoms, 36 k-points, bands at 1 k-point): 65 s on 16 vCPUs (AMD EPYC).", "Our DFT code, r²SCAN single point with band energies (16 atoms, 90 k-points, bands at 4 k-points): 20 s on 4 vCPUs (AMD EPYC).", "Our DFT code, r²SCAN DFPT Γ-point phonons, permittivity and Born charges with their ground state (16 atoms, 48 k-points, further k-points of its own for the field's response): 57 s on 16 vCPUs (AMD EPYC).", "pydefect, finite-size charge corrections, 33 runs: 2 to 3 s each on 4 vCPUs, summing to 79 s.", "Our DFT code, r²SCAN relaxation of a supercell's atoms, to compare its spins, 2 runs (64 atoms, 1 k-point): 74 s (3 steps) and 8.8 min (spin-polarised, 15 steps) on 4 vCPUs (Intel Xeon).", "Its runs, timed or not, include those on the perfect crystal, and any on an element, but not those behind its hull of competing phases."]}}